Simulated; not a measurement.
{"formula": "CuNiCoO4", "space_group": "C2/m", "property": "plasma frequency and Fermi velocity", "method": {"name": "r²SCAN+U (U = 3 eV on Cu, 2.4 eV on Ni and 2.3 eV on Co)", "program": "The DFT code and BoltzTraP2 26.3.1", "known_error": "In our tests on 28 metals, its plasma frequencies missed the measured ones by 13% in the median and were mostly too high, most of all in the magnets Fe and FeSn, at 1.7 and 2.6 times the measured."}, "notes": ["BoltzTraP2 interpolated the bands from 418 irreducible k-points. The sums over the Fermi surface are at 300 K, without spin–orbit coupling. The plasma frequency is Drude's, unscreened. All electrons are taken to have one mean free path λ, which isn't calculated. Correlations that make electrons heavier are left out.", "These figures depend on the U, and this method can leave a real Mott insulator metallic.", "These are the figures of the magnetic order that is given, and can change much with that order.", "The remaining notes are on the crystal's structure and ground state.", "r²SCAN+U can choose the wrong magnetic order, or give one to a crystal that really has none.", "With a U, an order of the d orbitals can distort a crystal far more than it really does."], "caution": "The crystal's structure or ground state is in some doubt; see the notes after the results.", "structure": {"cell": {"a": 9.827, "b": 5.818, "c": 5.655, "beta": 124.08}, "sites": [["Cu", "4i", 0.3731, 0, 0.6214], ["Ni", "4e", 0.25, 0.25, 0], ["Co", "2a", 0, 0, 0], ["Co", "2c", 0, 0, 0.5], ["O", "4i", 0.2335, 0, 0.2091], ["O", "4i", 0.2336, 0, 0.7463], ["O", "8j", 0.0132, 0.2194, 0.7631]], "relaxed_in": "r²SCAN+U (U = 3 eV on Cu, 2.4 eV on Ni and 2.3 eV on Co)", "starting_structure": "a calculated one from the Alexandria database"}, "values": {"plasma_frequency_eV": 1.7, "rms_fermi_velocity_1e5_m_per_s": 2.38, "resistivity_times_mean_free_path_1e-16_ohm_m2": 41.6, "lowest_plasma_frequency_eV": 1.3, "highest_plasma_frequency_eV": 1.9, "resistivity_times_mean_free_path_along_best_axis_1e-16_ohm_m2": 34.1, "resistivity_times_mean_free_path_along_worst_axis_1e-16_ohm_m2": 62.7, "spin_polarisation_of_current_percent": 100}, "ground_state": {"method": "r²SCAN+U", "program": "dft", "energy_above_hull_meV_per_atom": 31, "magnetic_order": "ferrimagnetic"}, "notes_on_the_results": {"notes": ["The plasma frequency is 1.90 eV along b, 1.84 at 25° from [101] and 1.30 at 10° from [10−1], with a root mean square of 1.70.", "The resistivity times λ is 34.1 × 10⁻¹⁶ Ω m² along b, 37.3 at 22° from [101] and 62.7 at 13° from [10−1], with a harmonic mean of 41.6.", "The mean plasma frequency is 0.00 eV for the spin of the positive moments and 1.70 eV for the spin of the negative moments, which add in squares. In these sums the two spins have 0.00 and 0.19 states per eV and atom. With one relaxation time, the current's spin polarisation is 100%, in favour of the spin of the negative moments.", "The remaining notes are on the crystal's structure and ground state.", "The crystal's relaxation began in space group Imma with 14 atoms in the primitive cell, and didn't keep that symmetry.", "The crystal comes out as a metal with its U, which suits insulators: a U favours moments, and an order of charges or orbitals that would open a gap can be missed."]}, "run_times": {"this_property": ["r²SCAN+U single point with band energies, 3 runs (14 atoms, 700 k-points, spin-polarised): from 40 s (bands at 150 k-points) to 57 s (bands at 418 k-points) on 16 vCPUs (AMD EPYC), summing to 2.5 min.", "BoltzTraP2, band interpolation and Boltzmann transport, 2 runs (14 atoms, 5 bands): 4 s (150 irreducible k-points) and 4 s (418 irreducible k-points) on 4 vCPUs (Intel Xeon).", "Together these used 41 vCPU-minutes."]}}